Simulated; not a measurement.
{"material": "amorphous Si₅₈Ca₃₇Al₅ oxynitride with 44% N", "nominal_atomic_percent": {"Al": 2.16, "Ca": 15.98, "N": 25.0, "O": 31.82, "Si": 25.05}, "how_its_cells_were_made": "The learned potential PET-MAD-S 1.6 cooled 6 melts of about 102 atoms (starting temperature 3900 to 4500 K) at 86 to 98 K/ps, with its pressure corrected to DFT's, to 45% of their starting temperature, and then to 300 K in a few ps. VASP, in r²SCAN+rVV10 without spin, then relaxed each glass's atoms and volume at 0 K. Springs kept the hot anions from pairing. So fast a quench leaves more disorder than a real glass has, and the composition may really crystallise or unmix.", "cell": "Number 4 of 6. One cell's values scatter about the glass's.", "atoms_in_the_cell": {"Al": 2, "Ca": 17, "N": 26, "O": 33, "Si": 26}, "structure": {"method": "A learned potential's quench, last relaxed in r²SCAN+rVV10 by our DFT code.", "cubic_cell_side_angstrom": 11.188, "positions_angstrom": {"Al": [[8.55, 2.53, 4.4], [9.79, 8.47, 1.96]], "Ca": [[7.77, 7.64, 10.36], [6.65, 3.81, 0.98], [9.49, 5.21, 2.28], [4.39, 8.96, 1.73], [6.95, 9.96, 4.2], [8.3, 1.34, 10.16], [5.72, 5.14, 4.0], [1.55, 1.62, 4.15], [8.24, 7.15, 6.21], [2.95, 0.8, 7.07], [3.49, 2.83, 10.21], [2.34, 8.93, 5.38], [4.87, 6.15, 10.34], [1.43, 5.09, 8.78], [11.19, 2.7, 0.28], [10.76, 8.62, 8.3], [4.88, 10.59, 9.6]], "N": [[5.63, 5.54, 8.22], [0.76, 1.63, 6.62], [0.84, 7.17, 9.7], [1.15, 8.01, 3.52], [5.23, 11.04, 2.97], [10.57, 9.75, 0.97], [1.25, 9.81, 9.83], [2.27, 3.25, 1.37], [7.85, 3.72, 8.74], [5.49, 2.94, 7.23], [9.65, 1.12, 0.97], [8.08, 2.0, 6.4], [0.03, 0.26, 3.19], [9.66, 9.08, 3.8], [8.85, 4.94, 6.43], [9.54, 6.09, 9.92], [0.5, 4.83, 11.17], [1.26, 0.27, 0.63], [8.48, 0.67, 3.62], [3.67, 8.17, 9.56], [10.83, 7.01, 1.3], [2.04, 8.47, 0.77], [10.29, 3.33, 4.81], [0.5, 1.5, 9.5], [10.1, 6.4, 4.46], [7.55, 10.36, 6.52]], "O": [[9.64, 0.49, 8.05], [7.24, 5.78, 2.4], [5.59, 3.35, 9.99], [8.9, 3.59, 11.14], [7.12, 5.47, 10.67], [3.94, 7.32, 6.88], [6.2, 6.64, 5.7], [7.03, 1.31, 1.24], [10.23, 3.01, 7.7], [3.04, 3.71, 8.11], [5.79, 7.47, 0.72], [8.38, 8.5, 8.29], [3.11, 11.08, 4.81], [4.56, 1.8, 1.0], [5.39, 10.52, 0.45], [2.19, 6.02, 1.85], [6.07, 8.1, 3.18], [8.47, 3.05, 2.63], [6.79, 3.18, 4.66], [0.47, 4.7, 6.36], [3.06, 0.7, 9.52], [8.17, 8.06, 1.43], [4.23, 4.97, 5.92], [4.79, 4.1, 2.23], [3.67, 1.98, 3.39], [9.96, 11.16, 5.62], [3.16, 2.58, 5.75], [5.77, 8.88, 8.11], [5.47, 0.99, 5.37], [3.04, 5.03, 10.66], [3.39, 9.79, 7.34], [0.14, 8.37, 6.03], [7.15, 10.75, 9.24]], "Si": [[5.11, 6.12, 6.76], [10.9, 7.94, 4.48], [10.9, 0.15, 1.55], [3.76, 2.88, 2.03], [8.48, 1.46, 2.1], [7.25, 9.68, 8.02], [10.99, 1.47, 8.02], [0.94, 9.75, 0.38], [8.48, 4.78, 10.09], [4.37, 0.68, 4.15], [9.9, 10.83, 4.01], [6.81, 7.31, 1.98], [2.02, 4.81, 0.74], [10.2, 5.04, 5.41], [5.54, 0.54, 1.47], [6.36, 2.25, 5.94], [8.73, 0.34, 6.62], [1.24, 7.36, 1.97], [6.11, 3.95, 8.57], [1.57, 0.33, 10.09], [8.66, 3.54, 7.28], [10.96, 6.32, 10.82], [2.09, 8.24, 10.14], [3.88, 3.57, 6.74], [0.07, 3.09, 6.21], [4.13, 8.52, 7.98]]}}, "density": {"method": "The volume that VASP's r²SCAN+rVV10 gave after the learned potential's quench.", "known_error": "It was 4% from the measured density (root mean square) in 45 oxide glasses and dense films.", "g_per_cm3": 2.8}, "thermal_conductivity": {"method": "Calculated by the harmonic theory of Allen and Feldman, in r²SCAN+rVV10 without spin, by our plane-wave PAW DFT code. That relaxed the cell's atoms again at its volume, to 0.003 eV/Å, and found its force constants by perturbation theory, at 500 eV and Γ. They were interpolated to 4×4×4 wavevectors, with the long-ranged forces of the Born charges. A mode's diffusivity sums its couplings to the others by the heat flux, and we gave that sum's delta function a Gaussian's standard deviation of 1.4 meV, which is four spacings of the lower half of the modes. The modes have Bose–Einstein statistics, and the structure is frozen at every temperature. Anharmonicity, the long free paths of sound waves, any electrons' heat and a film's interfaces are left out.", "known_error": "It usually reads low, and it failed its check on films. For about 55 bulk oxide glasses at room temperature, it gave a median 0.8 of the measured value, and 0.65 to 1.1 for eight in ten. About a quarter of those were measured as diffusivities, which we multiplied by our own heat capacities. For 19 oxide and nitride films the median was 0.8 too, but that range was 0.5 to 1.6, and it predicted the changes between one laboratory's films no better than assuming none. In–Zn and In–Ga–Zn oxides read 0.45 to 0.75, and no oxide of Hf or Zr could be checked. Other temperatures are nearly unchecked, and the cold values can be much lower still, as Si₃N₄'s was at 100 K.", "at_300_k_w_per_m_k": 0.888, "along_x_y_and_z_at_300_k_w_per_m_k": [0.878, 0.908, 0.877], "by_temperature_w_per_m_k": {"100 K": 0.447, "150 K": 0.624, "200 K": 0.743, "250 K": 0.826, "300 K": 0.888, "400 K": 0.969, "500 K": 1.02, "600 K": 1.05}}, "dielectric_response": {"method": "Perturbation theory in r²SCAN+rVV10 by our DFT code, on a shifted 2×2×2 mesh, with the ions' part from the harmonic modes at Γ. One soft mode can dominate that part in a cell.", "known_error": "These weren't themselves checked against measurements. In 356 oxide cells both constants were a median 2% above those of a method in VASP, whose static constant erred by about 25% against measured oxides. That one was 1.6 to 1.8 times too high for five of nine films with much La or Zr, and only 0.4 to 0.6 of the four highest measured constants, those of Nb₂O₅, SrTa₂O₆, LaLuO₃ and a bismuth borate.", "electronic_dielectric_constant": 3.2, "static_dielectric_constant": 10.3, "mean_born_charges_e": {"Al": 2.63, "Ca": 2.39, "N": -2.25, "O": -1.94, "Si": 2.95}}, "run_times": ["r²SCAN+rVV10 relaxation, perturbation theory with a field and Allen–Feldman sums in our DFT code (104 atoms): 488 s on 16 vCPUs (AMD EPYC)."]}